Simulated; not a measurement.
{"material": "Hf0.5Zr0.5O2 with Ce on 12.5% of the cation sites, as a (001) film at +2% biaxial strain", "series": ["Hf0.5Zr0.5O2 with n Ce on cation sites, in a cell of 32 formula units, as a (001) film at +2% strain: the number n changes", "Hf0.5Zr0.5O2 with 4 X on cation sites, in a cell of 32 formula units, as a (001) film at +2% strain: the element X changes", "Hf0.5Zr0.5O2 with 4 Ce on cation sites, in a cell of 32 formula units, as a (001) film: the strain changes", "Fluorite oxides with 4 Ce on cation sites, in a cell of 32 formula units, as a (001) film at +2% strain: the host changes"], "method": "Plane-wave PAW DFT in our DFT code, with static nuclei, in a neutral periodic cell of 32 formula units, Hf14Zr14Ce4O64. Structures were searched with the learned potential PET-MAD, which also proposed the steps, and relaxed on r²SCAN+rVV10's forces at the k-point (¼, ¼, ¼). Values in r²SCAN, PBEsol and LDA are each relaxed again in that functional, on its own lattice, and HSE06's are single points on the r²SCAN+rVV10 structures. Energies, gaps and charges are taken on four k-points that include Γ, after a search for lower electronic states, which also tries spin in the main method, and in the others if the gap is narrow. A gap is between the last filled and the first empty level there, a defect's included. The smooth cutoff is centred at 570 eV, or 510 eV in HSE06. The film is a bulk cell with no surfaces, whose plane is held at this strain from the same composition's stress-free polar phase (positive is tensile). It can stretch and shear out of that plane. The polar phase's long axis is a, its polar and spacer layers alternate along b, and its polar axis is c. Space groups are those of the pure oxides. Each phase was tested for a plateau by relaxing its atoms further, towards 0.001 eV/Å, and then its cell if they moved, and any fall of over 0.5 meV per formula unit was kept. The cations are in one fixed quasi-random arrangement. Coordinations are Hoppe's effective ones, with their weighted bond lengths. The search for the tetragonal phase leans against forms in which Hf and Zr lose their eighth bond, and of two searches for a sevenfold phase, one that keeps it whole is preferred to one that half collapses. Each rival phase is clamped to the same plane, in the lowest of the orientations that fit it best. The polar phase has the film's named orientation, and is listed again in its own lowest one, which is the fair match for its rivals. Lattices are in the first one's axes. The orientations that are tried follow the pure phase's shape and symmetry, so with dopants or vacancies an untried one can lie lower. The other methods keep the main one's orientations, which needn't be their lowest, as the functionals differ in how far they favour a denser one. A phase that wasn't found may last in an orientation that fits less well. Two cells' levels are lined up by the mean electrostatic potential at their O atoms. There is no vibrational, surface or interface energy.", "known_errors": ["The checks against measurements give mean differences, for r²SCAN+rVV10 unless another method is named. Our marks were set beforehand. A value's is in brackets, and changes between compositions or stresses have to be within 50% of their size, with 80% going the right way.", "The polar phase's lattice constants, against measured ones of HfO2 with Ce, Y or Zr and of ZrO2: 0.6% off on 16 values (mark 1%). This met our marks.", "The HSE06 gap, against a film of Hf0.5Zr0.5O2: 6% too high on 1 value (mark 10%). This met our marks.", "The tetragonal phase's energy over the monoclinic's at 0 K, against the heats of that change in hot HfO2 and ZrO2: 28% too high on 2 values (mark 30%); the change is 98% off. This missed our marks.", "Whether the dopants with which one lab found a high remanent polarisation (Y, La, Sr, Ba, Nd, Sm and Er) favour polar over monoclinic HfO2, at 6.25%, more than those with a low one (Al, Ga, In, Mg, Co and Ni): 42 of 42 pairs go the right way. This met our marks. The order within either group wasn't tested.", "Which way HfO2's phases move with more Y, Sr, Ba, Mg or Ce, against experiment: 5 of 6 go the right way. This met our marks. The wrong one is Mg's.", "Other dopants weren't checked, nor the effects of vacancies or strain.", "VASP's r²SCAN+rVV10 differs by 6% on 23 energies (of 36 meV per formula unit on average).", "In undoped crystals, on 33 energies (of 47 meV per formula unit on average), the differences from the RPA are 6% for r²SCAN+rVV10, 33% for r²SCAN, 13% for PBEsol, 35% for LDA and 50% for HSE06.", "A doped cell's stress-free phases are searched twice, the second time harder. So a lower form may remain.", "Another quasi-random arrangement of the dopants changed 84 energies between phases by 24% on average, and 28 meV per formula unit at most."], "energy_over_the_polar_phase_meV_per_formula_unit": {"monoclinic (P2₁/c)": {"r²SCAN+rVV10": -43.9, "r²SCAN": -60.8, "PBEsol": -61.7, "LDA": -48.6, "HSE06": -75.2, "methods_agree_on_the_sign": "yes"}, "antipolar orthorhombic (Pbca)": {"r²SCAN+rVV10": -12.3, "r²SCAN": -5.4, "PBEsol": -9.7, "LDA": -13.6, "HSE06": -1.4, "methods_agree_on_the_sign": "too close to tell"}, "best-oriented polar": {"r²SCAN+rVV10": -12.7, "r²SCAN": -12.8, "PBEsol": -11.7, "LDA": -11.5, "HSE06": -12.3, "methods_agree_on_the_sign": "yes"}}, "lowest_of_these": {"r²SCAN+rVV10": "monoclinic", "r²SCAN": "monoclinic", "PBEsol": "monoclinic", "LDA": "monoclinic", "HSE06": "monoclinic"}, "changes": {"from": "Hf0.5Zr0.5O2 with Ce on 12.5% of the cation sites, as a (001) film at 0% biaxial strain", "the monoclinic (P2₁/c) phase's energy over that of the polar phase in the film's named orientation, in meV per formula unit": {"r²SCAN+rVV10": -39.2, "r²SCAN": -41.8, "PBEsol": -39.6, "LDA": -40.0, "HSE06": -45.8, "methods_agree_on_the_sign": "yes"}, "the antipolar orthorhombic (Pbca) phase's energy over that of the polar phase in the film's named orientation, in meV per formula unit": {"r²SCAN+rVV10": -6.5, "r²SCAN": -3.8, "PBEsol": -6.6, "LDA": -8.7, "HSE06": -2.2, "methods_agree_on_the_sign": "yes"}, "the best-oriented polar phase's energy over that of the polar phase in the film's named orientation, in meV per formula unit": {"r²SCAN+rVV10": -12.7, "r²SCAN": -12.8, "PBEsol": -11.7, "LDA": -11.5, "HSE06": -12.3, "methods_agree_on_the_sign": "yes"}, "the polar phase's gap, in eV": {"r²SCAN+rVV10": -0.1, "r²SCAN": -0.08, "PBEsol": -0.09, "LDA": -0.1, "HSE06": -0.14, "methods_agree_on_the_sign": "yes"}, "the polar phase's last filled and first empty levels, in eV": {"HSE06": [-0.04, -0.17]}}, "phases": {"polar orthorhombic (Pca2₁)": {"search": "PET-MAD relaxed 17 starts, of which 17 kept this phase, and r²SCAN+rVV10 refined 1.", "r²SCAN+rVV10": {"a_b_c_A": [5.394, 5.195, 5.061], "angles_deg": [89.6, 90.0, 90.0], "volume_per_cation_site_A3": 35.45, "by_element": {"Ce": {"coordination": 6.7, "bond_A": 2.285, "bader_charge_e": 2.42}, "Hf": {"coordination": 6.6, "bond_A": 2.147, "bader_charge_e": 2.73}, "Zr": {"coordination": 6.6, "bond_A": 2.158, "bader_charge_e": 2.69}, "O": {"coordination": 3.3, "bond_A": 2.164, "bader_charge_e": -1.34}}, "mean_anion_shifts_from_fluorite_A": {"tetragonal_along_a": 0.37, "polar_along_c": 0.245, "antipolar_along_c": 0.255}, "mean_stress_in_the_plane_GPa": 7.8, "rms_shift_from_the_pure_phase_A": 0.11}, "r²SCAN": {"a_b_c_A": [5.411, 5.207, 5.08], "angles_deg": [89.6, 89.9, 90.0]}, "PBEsol": {"a_b_c_A": [5.383, 5.189, 5.051], "angles_deg": [89.6, 90.0, 90.0]}, "LDA": {"a_b_c_A": [5.335, 5.151, 5.005], "angles_deg": [89.6, 90.0, 90.0]}, "gap_eV": {"r²SCAN+rVV10": 2.2, "r²SCAN": 2.18, "PBEsol": 1.93, "LDA": 1.98, "HSE06": 3.74}}, "monoclinic (P2₁/c)": {"search": "PET-MAD relaxed 18 starts, of which 18 kept this phase, and r²SCAN+rVV10 refined 2.", "r²SCAN+rVV10": {"a_b_c_A": [5.394, 5.195, 5.187], "angles_deg": [90.0, 99.1, 90.0], "volume_per_cation_site_A3": 35.88, "by_element": {"Ce": {"coordination": 6.6, "bond_A": 2.255, "bader_charge_e": 2.41}, "Hf": {"coordination": 6.6, "bond_A": 2.131, "bader_charge_e": 2.72}, "Zr": {"coordination": 6.7, "bond_A": 2.144, "bader_charge_e": 2.68}, "O": {"coordination": 3.4, "bond_A": 2.151, "bader_charge_e": -1.33}}, "mean_stress_in_the_plane_GPa": 0.4}, "r²SCAN": {"a_b_c_A": [5.411, 5.207, 5.201], "angles_deg": [90.0, 99.2, 90.0]}, "PBEsol": {"a_b_c_A": [5.383, 5.189, 5.186], "angles_deg": [90.0, 99.5, 90.0]}, "LDA": {"a_b_c_A": [5.335, 5.151, 5.146], "angles_deg": [90.0, 99.5, 90.0]}, "gap_eV": {"r²SCAN+rVV10": 2.38, "r²SCAN": 2.35, "PBEsol": 2.11, "LDA": 2.16, "HSE06": 3.94}, "last_filled_and_first_empty_levels'_shifts_from_the_polar_phase_eV": {"HSE06": [0.01, 0.21]}}, "antipolar orthorhombic (Pbca)": {"search": "PET-MAD relaxed 18 starts, of which 18 kept this phase, and r²SCAN+rVV10 refined 1.", "r²SCAN+rVV10": {"a_b_c_A": [5.394, 5.195, 4.99], "angles_deg": [89.7, 89.9, 90.0], "volume_per_cation_site_A3": 34.96, "by_element": {"Ce": {"coordination": 6.8, "bond_A": 2.282, "bader_charge_e": 2.41}, "Hf": {"coordination": 6.8, "bond_A": 2.154, "bader_charge_e": 2.73}, "Zr": {"coordination": 6.8, "bond_A": 2.166, "bader_charge_e": 2.69}, "O": {"coordination": 3.4, "bond_A": 2.169, "bader_charge_e": -1.34}}, "mean_stress_in_the_plane_GPa": 7.1}, "r²SCAN": {"a_b_c_A": [5.411, 5.207, 5.004], "angles_deg": [89.7, 90.0, 90.0]}, "PBEsol": {"a_b_c_A": [5.383, 5.189, 4.984], "angles_deg": [89.7, 89.9, 90.0]}, "LDA": {"a_b_c_A": [5.335, 5.151, 4.946], "angles_deg": [89.7, 89.9, 90.0]}, "gap_eV": {"r²SCAN+rVV10": 2.33, "r²SCAN": 2.27, "PBEsol": 2.03, "LDA": 2.09, "HSE06": 3.86}, "last_filled_and_first_empty_levels'_shifts_from_the_polar_phase_eV": {"HSE06": [-0.1, 0.03]}}, "tetragonal (P4₂/nmc)": {"search": "PET-MAD relaxed 1 start, of which 0 kept this phase, and r²SCAN+rVV10 refined 1.", "not_found": "In r²SCAN+rVV10 it relaxed to a structure nearer to the monoclinic phase. It ended 0.10 Å rms from the pure monoclinic phase, with 0 atoms over 0.7 Å from its sites, and 12% of the way to the tetragonal phase. That end lies at -44.3 meV per formula unit from the polar phase."}, "best-oriented polar": {"search": "PET-MAD relaxed 18 starts, of which 18 kept this phase, and r²SCAN+rVV10 refined 2.", "r²SCAN+rVV10": {"a_b_c_A": [5.394, 5.195, 5.033], "angles_deg": [89.5, 90.0, 90.0], "volume_per_cation_site_A3": 35.26, "by_element": {"Ce": {"coordination": 6.7, "bond_A": 2.282, "bader_charge_e": 2.42}, "Hf": {"coordination": 6.6, "bond_A": 2.143, "bader_charge_e": 2.73}, "Zr": {"coordination": 6.6, "bond_A": 2.155, "bader_charge_e": 2.69}, "O": {"coordination": 3.3, "bond_A": 2.16, "bader_charge_e": -1.34}}, "mean_stress_in_the_plane_GPa": 5.8}, "r²SCAN": {"a_b_c_A": [5.411, 5.207, 5.049], "angles_deg": [89.5, 90.0, 90.0]}, "PBEsol": {"a_b_c_A": [5.383, 5.189, 5.024], "angles_deg": [89.5, 90.0, 90.0]}, "LDA": {"a_b_c_A": [5.335, 5.151, 4.982], "angles_deg": [89.5, 90.0, 90.0]}, "gap_eV": {"r²SCAN+rVV10": 2.24, "r²SCAN": 2.21, "PBEsol": 1.96, "LDA": 2.01, "HSE06": 3.8}, "last_filled_and_first_empty_levels'_shifts_from_the_polar_phase_eV": {"HSE06": [-0.01, 0.05]}}, "non-polar orthorhombic (Pbcn)": {"not_found": "It wasn't found without stress, so it wasn't tried as a film."}}, "r²SCAN+rVV10_structure_of_the_polar_phase": {"cell_A": [[10.789, 0.0, 0.0], [0.0, 10.39, 0.0], [0.006, 0.074, 10.121]], "fractional_positions": {"Ce": "0.0088 0.0004 0.0041; 0.2403 0.5010 0.2529; 0.5101 0.5021 0.5041; 0.4920 0.7521 0.7566", "Hf": "0.0138 0.0078 0.4990; 0.9832 0.2446 0.7497; 0.0141 0.5082 0.5035; 0.9840 0.7383 0.2512; 0.2648 0.2392 0.5003; 0.2640 0.7488 0.5022; 0.4831 0.2383 0.2424; 0.4846 0.2402 0.7519; 0.5161 0.5027 0.0020; 0.4868 0.7464 0.2512; 0.7351 0.0117 0.7457; 0.7657 0.2454 0.0018; 0.7681 0.2428 0.4994; 0.7652 0.7378 0.9982", "Zr": "0.9834 0.2455 0.2536; 0.0134 0.5082 0.9960; 0.9844 0.7422 0.7447; 0.2361 0.0056 0.2521; 0.2317 0.0110 0.7474; 0.2631 0.2401 0.9931; 0.2340 0.5099 0.7492; 0.2647 0.7416 0.0041; 0.5180 0.0092 0.0005; 0.5151 0.0133 0.4943; 0.7358 0.0082 0.2496; 0.7356 0.5089 0.2492; 0.7388 0.5033 0.7525; 0.7660 0.7451 0.4973", "O": "0.1419 0.1395 0.1263; 0.1100 0.1414 0.3754; 0.1367 0.1431 0.6224; 0.1142 0.1479 0.8697; 0.0638 0.4030 0.1708; 0.1732 0.4027 0.4380; 0.0666 0.4095 0.6803; 0.1821 0.4079 0.9270; 0.1306 0.6470 0.1220; 0.1073 0.6431 0.3786; 0.1365 0.6440 0.6231; 0.1100 0.6388 0.8711; 0.0738 0.9017 0.1889; 0.1810 0.9117 0.4328; 0.0640 0.9103 0.6759; 0.1833 0.9016 0.9197; 0.3903 0.1040 0.1215; 0.3611 0.1105 0.3717; 0.3891 0.1167 0.6198; 0.3616 0.1099 0.8694; 0.3225 0.3329 0.1635; 0.4158 0.3434 0.4052; 0.3241 0.3491 0.6671; 0.4324 0.3424 0.9222; 0.3978 0.6154 0.1232; 0.3620 0.6268 0.3753; 0.3754 0.6144 0.6276; 0.3595 0.6067 0.8809; 0.3182 0.8415 0.1811; 0.4332 0.8496 0.4260; 0.3153 0.8539 0.6698; 0.4261 0.8487 0.9379; 0.6379 0.1419 0.1217; 0.6104 0.1446 0.3705; 0.6412 0.1487 0.6223; 0.6107 0.1389 0.8720; 0.5654 0.4065 0.1766; 0.6835 0.4023 0.4221; 0.5740 0.4025 0.6887; 0.6816 0.4044 0.9313; 0.6409 0.6409 0.1259; 0.6172 0.6506 0.3728; 0.6475 0.6374 0.6266; 0.6179 0.6324 0.8821; 0.5724 0.9074 0.1752; 0.6829 0.9109 0.4237; 0.5713 0.9239 0.6701; 0.6776 0.8982 0.9150; 0.8821 0.1187 0.1302; 0.8610 0.1103 0.3773; 0.8898 0.1107 0.6245; 0.8540 0.1162 0.8712; 0.8169 0.3476 0.1738; 0.9301 0.3464 0.4257; 0.8215 0.3442 0.6718; 0.9302 0.3433 0.9230; 0.8872 0.6112 0.1236; 0.8627 0.6103 0.3738; 0.8902 0.6107 0.6233; 0.8618 0.6046 0.8747; 0.8246 0.8508 0.1651; 0.9310 0.8457 0.4226; 0.8165 0.8471 0.6718; 0.9257 0.8313 0.9186"}}, "run_times": ["one phase's search with PET-MAD, and its r²SCAN+rVV10 relaxations in our DFT code, 5 runs (96 atoms): 194 to 354 s each on 4 vCPUs (AMD EPYC).", "one phase's search with PET-MAD, and its r²SCAN+rVV10 relaxations in our DFT code, 5 runs (96 atoms): 190 to 460 s each on 8 vCPUs (AMD EPYC, Intel Xeon).", "tighter r²SCAN+rVV10 relaxations of the phases in our DFT code, 5 runs (96 atoms): 65 to 155 s each on 8 vCPUs (AMD EPYC 9755, Intel Xeon).", "one phase's r²SCAN+rVV10 relaxations in our DFT code as a clamped film, with starts and steps from PET-MAD, 5 runs (96 atoms): 172 to 539 s each on 8 vCPUs (AMD EPYC 9755, Intel Xeon).", "r²SCAN+rVV10 single points in our DFT code, with a search for lower electronic states and Bader charges (96 atoms): 3,476 s on 8 vCPUs (AMD EPYC 9755).", "the phases, bands and saddle relaxed again in r²SCAN, in our DFT code, with steps from PET-MAD (96 atoms): 2,882 s on 8 vCPUs (AMD EPYC 9755).", "tighter r²SCAN relaxations of the phases in our DFT code (96 atoms): 286 s on 8 vCPUs (AMD EPYC 9755).", "r²SCAN single points in our DFT code, with a search for lower electronic states (96 atoms): 1,103 s on 8 vCPUs (AMD EPYC 9755).", "the phases, bands and saddle relaxed again in PBEsol, in our DFT code, with steps from PET-MAD (96 atoms): 2,398 s on 8 vCPUs (AMD EPYC 9755).", "tighter PBEsol relaxations of the phases in our DFT code (96 atoms): 220 s on 8 vCPUs (AMD EPYC 9755).", "PBEsol single points in our DFT code, with a search for lower electronic states (96 atoms): 615 s on 8 vCPUs (AMD EPYC 9755).", "the phases, bands and saddle relaxed again in LDA, in our DFT code, with steps from PET-MAD (96 atoms): 2,504 s on 8 vCPUs (AMD EPYC 9755).", "tighter LDA relaxations of the phases in our DFT code (96 atoms): 179 s on 8 vCPUs (AMD EPYC 9755).", "LDA single points in our DFT code, with a search for lower electronic states (96 atoms): 569 s on 8 vCPUs (AMD EPYC 9755).", "HSE06 single points in our DFT code, with a search for lower electronic states, 2 runs (96 atoms): 92 to 99 s each on one H100."]}